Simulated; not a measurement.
{"formula": "Rb3NaPa3Se8", "space_group": "R-3m", "property": "magnetic ground state among collinear orders", "method": {"name": "r²SCAN+rVV10", "program": "dft", "known_error": "On compounds of Ce, Yb and the actinides in our tests, it told rightly whether a magnet has a net moment or is an antiferromagnet in 29 of 41, and gave moments to 30 of 43 that have no magnetic order. Its competing phases and elements may have used any of our builds. Put on one zero, their energies agreed within 0.13 meV per atom in nine of ten, but about one magnetic run in fifty ended in another state."}, "notes": ["The moments are spins alone, and a site's is that within a sphere whose radius is about 0.4 of its atom's shortest bond.", "A label such as Se2 counts that element's sites, in the structure's order.", "The values with spin–orbit coupling rest on a further run, with no atom moved and the spins started along c. All the others leave it out.", "Few compounds of Pa have been made, so a missing competing phase is likelier than usual.", "A partly filled 5f shell has several states in r²SCAN, and a calculation can end in one that is up to 0.1 eV per atom above the lowest, with another gap and another ranking of the magnetic orders.", "The moments on protactinium are the spins alone, without the orbital moment, which opposes the spin and is usually as large or larger. The real moments on protactinium, and their order, may be quite different, or they may vanish.", "r²SCAN puts the filled 5f levels of protactinium too high and the empty ones too low, so the real gap may be much wider than r²SCAN's.", "The ground state's two gaps alone don't show whether spin–orbit coupling has inverted the bands.", "With spin–orbit coupling a gap in r²SCAN+rVV10 is usually too narrow, unless the bands are inverted, so it needn't be nearer the real one than the gap without."], "caution": "Some of these results are doubtful; see the notes after them.", "structure": {"cell": {"a": 8.512, "c": 23.672}, "sites": [["Rb", "9d", 0.5, 0, 0.5], ["Na", "3a", 0, 0, 0], ["Pa", "9e", 0.5, 0, 0], ["Se", "6c", 0, 0, 0.2657], ["Se", "18h", 0.1572, 0.8428, 0.6014]], "relaxed_in": "r²SCAN+rVV10", "starting_structure": "a calculated one from the Alexandria database"}, "values": {"magnetic_order": "ferromagnetic", "kind_of_order_is_decided_in_this_method": false, "net_moment_μB_per_formula_unit": 3.0, "magnetisation_T": 0.071, "site_moments_μB": {"Pa": 0.95, "Se2": -0.03}, "with_spin_orbit": {"sizes_of_spin_moments_μB": {"Pa": 0.86}, "net_spin_moment_μB_per_formula_unit": 2.78}, "without_it_on_the_same_k_points": {"sizes_of_spin_moments_μB": {"Pa": 0.95}, "net_spin_moment_μB_per_formula_unit": 3.0}}, "ground_state": {"method": "r²SCAN+rVV10", "program": "dft", "energy_above_hull_meV_per_atom": 48}, "notes_on_the_results": {"notes": ["By their coarse meshes of k-points, the list's energies can be several meV off.", "The magnetic order is undecided, since the lowest states are too close to rank with confidence. One of them has opposed spins and no net moment, and the values are for another.", "This is the lowest state found from five collinear starts. The list's distances and energies, per Pa, are from rougher runs with fewer k-points, on the structure relaxed from parallel spins. With the full k-points, and relaxed only where that promised a gain, the best other state lies within 0.1 meV per Pa of it. In the rougher runs, an opposed order at +1.6 meV per Pa has a gap in r²SCAN+rVV10 that is 0.06 eV wider than parallel spins'. The list leaves out the state without moments, which lies at +423."]}}